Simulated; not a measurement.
{"formula": "Ca2MgPt2", "space_group": "Immm", "property": "surface energy and work function", "of": {"face": "(0 1 1)", "termination": "half a plane of Mg, with Pt at 1.30 Å beneath it as cut"}, "method": {"name": "r²SCAN on a slab", "program": "dft", "known_error": "In our r²SCAN tests, work functions were 0.2 eV too low on average and up to 0.7 (37 faces of 16 crystals), and five elements' mean surface energies within 21% of measurement; compounds' are untested."}, "notes": ["The surface stress is rough: in our test on one face of a metal, it went from 0.8 to 1.9 N/m with the mesh and the thickness.", "The cut leaves half of one plane on each side, and a face that ends in a whole plane can have very different values.", "The slab is bare and stoichiometric. A learned potential (PET-OMat) chose its cut and starting positions, from which r²SCAN relaxed it. A reconstruction may have been missed, and no other thickness was tried.", "The values leave out spin–orbit coupling."], "structure": {"cell": {"a": 4.3, "b": 5.833, "c": 8.762}, "sites": [["Ca", "4i", 0, 0, 0.3], ["Mg", "2b", 0, 0.5, 0.5], ["Pt", "4g", 0, 0.2677, 0]], "relaxed_in": "r²SCAN", "starting_structure": "a calculated one from the Materials Project", "slab": {"atoms": 30, "thickness_A": 14.6, "surface_cell": {"a": 5.69, "b": 8.32, "gamma": 73.0}}}, "values": {"surface_energy_J_per_m2": 1.04, "work_function_eV": 3.34, "tensile_surface_stress_averaged_over_directions_N_per_m": 0.8, "outer_atoms_move_out_from_slab_middle_A": {"Mg": 0.04}}, "ground_state": {"method": "r²SCAN", "program": "dft", "energy_above_hull_meV_per_atom": 0, "magnetic_order": "none"}, "notes_on_the_results": {"notes": ["The cut breaks 17.7 Ca–Mg (3.40 Å), 8.8 Ca–Ca (3.73 Å), 8.8 Ca–Pt (3.06 Å), 8.8 Mg–Pt (2.66 Å) and 4.4 Pt–Pt (3.12 Å) bonds per nm², for the two new faces together.", "Another cut of this face gives 1.03 J/m²."]}, "run_times": {"this_property": ["The learned potential PET-OMat, first guess at the structure, which DFT may not use (5 atoms): 11 s on 4 vCPUs (Intel Xeon).", "The learned potential PET-OMat, screening and relaxations of candidate slabs, 3 runs (at most 112 atoms): from 25 s (1 face) to 96 s (12 faces) on 16 vCPUs, summing to 2.5 min.", "r²SCAN relaxation in a fixed cell, 5 runs (cell with vacuum): from 20 s (20 atoms, 63 k-points, 4 steps) to 59 s (40 atoms, 28 k-points, 4 steps) on 16 vCPUs (AMD EPYC), summing to 3.2 min.", "r²SCAN single point, 8 runs: from 24 s (10 atoms, 1,020 k-points) to 71 s (40 atoms, 60 k-points, cell with vacuum) on 16 vCPUs (AMD EPYC), summing to 5.2 min.", "r²SCAN single point, 2 runs (5 atoms): 30 s (1,700 k-points) and 57 s (1,950 k-points) on 4 vCPUs (AMD EPYC).", "Together these used 3.0 vCPU-hours.", "These runs were for 5 cuts of its faces together."]}}